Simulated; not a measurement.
{"property": "capture of carriers at a defect's level", "host": "β-Si₃N₄", "formula": "Si3N4", "space_group": "P6_3/m", "defect": "an interstitial Pt", "symbol": "Pt_i", "level": "(+2/+1)", "series": ["Capture at the levels of Pt_i in β-Si₃N₄", "Capture at the (+2/+1) level of Pt_i in β-Si₃N₄, alone and with a neighbouring defect", "Capture at the (+2/+1) level of interstitials in β-Si₃N₄", "Capture at the (+2/+1) level of interstitial Pt, in several hosts"], "method": "Every value is calculated by DFT, and not measured, in our plane-wave PAW DFT code. Each is under its method's name: the screened hybrid HSE06; DD-r²SCAN, which is r²SCAN with a share of 1/ε∞ = 0.248 of unscreened exact exchange; the middle-range hybrid HISS; or plain r²SCAN, whose gap is too narrow. The cell has 168 sites, on r²SCAN's lattice, with one mean-value k-point and smooth cutoffs centred on 480 eV (HSE06 and HISS) and 570 eV (DD-r²SCAN and r²SCAN). Each charge's start came from a search of many sites, shapes and spins in r²SCAN and HSE06. HSE06 relaxed those starts. To find two states that a downhill path joins, one charge's structure is then given the other charge and relaxed. Each method relaxed both states at those spins, and followed each along the line through the minima, with closed shells kept unpolarised. Lower electronic states were searched for at both minima's structures, and not at the other points. The points take a looser SCF tolerance than the default, which moved a test's energy by under 0.2 meV. Where the carrier leaves its orbital on the defect, the difference of the two curves is extended as a straight line. Levels have Kumagai and Oba's correction (Phys. Rev. B 89, 195205), and count from that method's own band edges. The ions beyond the cell are added, as a second vibration that a point charge displaces, to the relaxation energies, Huang–Rhys factors, light, barriers and cross-sections. Cross-sections follow Alkauskas, Yan and Van de Walle (Phys. Rev. B 90, 075202), on each method's anharmonic curves. All take HSE06's electron–phonon coupling with the bands within 26 meV of the edge, uncorrected for the cell's charge, and a point charge's Sommerfeld factor at HSE06's harmonic mean mass. That analysis is by our own code. There is no spin–orbit coupling, dispersion term, vibrational entropy or narrowing of the gap by vibrations.", "lab_check": {"result": "This kind missed most of the marks that were set before it was compared with measurements. Only its levels passed. The figures are HSE06's, mostly for Si, Ge and GaN, and no gate oxide or silicon nitride was checked.", "levels": "Passed in HSE06 and DD-r²SCAN, and missed in the other two. 55 of 57 were found, and missed by 0.13 eV on average (10% of the gap), and by up to 0.67. DD-r²SCAN's missed by 0.13, HISS's by 0.18 and r²SCAN's by 0.28. Differences within a host missed by 0.14 eV, which is 90% of their mean size, though those over 0.2 eV had the right sign in 93% of pairs. The only three in oxides (Ga₂O₃ and ZnO) were all about 0.4 eV too shallow (34 to 71% of their depth). HSE06's gaps of GaN and AlN are 8% too narrow, and the other hybrids' 5 to 16% too wide. Oxides' gaps may be further off.", "relaxation_energies": "Missed. 20 were too large by 0.17 eV on average (53% of the measured mean), as an offset and not a factor, and the other hybrids' were larger still. In GaN about 0.07 eV of that comes from how the measured ones are defined. Changes within a host were good to 28%, and those over 0.1 eV had the right sign in 96% of pairs. Ten phonon energies were 37% too low, largely as they leave out the ions beyond the cell.", "light": "Missed. All 16 energies were too low, by 0.45 eV on average (17%; DD-r²SCAN's missed by 12% and HISS's by 11%) and by up to 1.3 in ZnO, though changes over 0.2 eV within a host all had the right sign. Ten widths in GaN were within 11% on average, but their order was unreliable.", "cross_sections": "Missed badly. 30 of 44 got a value. The 16 that release under three times their relaxation energy were off by a median factor of 10, and by up to 10⁵. The other 14 were off by a median factor of about 6,000, and by up to 10¹⁰ or more, nearly all too low, as were all 7 at attractive centres.", "barriers": "Missed. The cross-sections' own had a value for only 11, which missed by 0.02 eV on average, or as much as their size. Of the 16 classical barriers on the curves, 8 were under 0.1 eV, and the rest were 0.12 to 2.3 eV. So a high barrier or a small cross-section here doesn't show that the real capture is slow."}, "known_error": "A random sample, of 69 levels of 25 defects, was repeated in HSE06 in a cell about twice as large, at one k-point. In gaps over 2 eV the levels moved by 0.3% of the gap on average, the relaxation energies by 1.5% of their mean and the barriers by 5% of theirs. In narrower gaps those were 1.3%, 7% and 27%, the last mostly in a few cases. Cross-sections typically moved under twofold, but at worst by over 10⁵ (in Ge). By the later, fuller set of those repeats, about one in nine distances between the minima, and one in seven Huang–Rhys factors, moved by 10% or more. Searching 26 crossings in all coordinates changed their barriers by about 20% of their mean, and lowered 5 by over 0.1 eV. In a small cell, VASP's HSE06 repeated 172 sums of the two relaxation energies to 0.3% of their mean in the wider gaps, and to 0.5% in the narrower. In one more it ended in another electronic state, and was 55% higher. A barrier that rests on an extended curve is rough. Searching 47 defects again, with three times the random moves, found a state that was over 0.1 eV lower at 5 of their 154 stable charges (3%), all in oxides.", "definitions": "Q is the mass-weighted distance along the straight line from the higher charge's minimum (x = 0) to the lower's (x = 1). A charge's relaxation energy is its energy at the other's structure above its own minimum. Its phonon energy is from the cell's curvature along Q about that minimum, and its Huang–Rhys factor counts the phonons in its relaxation. A barrier on the curves is the least classical energy at which the two states meet, with the carrier at its band's edge. Tunnelling or a crossing off the line can make a real activation energy far lower, and a repulsive centre's field adds to it. Marcus's is (released − λ)²/4λ, for the mean relaxation energy λ, where the two are within twofold. A capture is inverted if it releases more than the final charge's relaxation energy. Light's energies are vertical ones, between the level and that band's edge. They're given where they lie in the gap and both charges keep the carrier on the defect, and don't show that it glows. A width is at half height, for a Gaussian. It takes one vibration along the line for all those in the cell, and so is narrower than they would give wherever soft and stiff ones both take part. A cross-section is for direct capture by many phonons alone, into one final structure, and is the coefficient over √(3kT/m), with the density-of-states mass. It leaves out capture through excited or hydrogen-like states, other vibrations, Auger capture and light, so a real one can be far larger. The carrier is taken to be in its band, though many oxides trap holes by themselves. A host's atom between the sites, with an empty site beside it, has sometimes just swung aside by about 1 Å, with its bonds whole. A small v is a vacancy.", "notes_with_values_in_HSE06_unless_they_name_another_method": ["Some of these results are doubtful; see the notes after them."], "band_gap_eV": {"HSE06": 5.77, "DD-r²SCAN": 6.95, "HISS": 6.62, "r²SCAN": 4.99}, "level_above_valence_band_eV": {"HSE06": 0.93, "DD-r²SCAN": 1.28, "HISS": 1.32, "r²SCAN": 0.34}, "distance_between_the_minima_u½Å": {"HSE06": 1.65, "DD-r²SCAN": 1.66, "HISS": 1.69, "r²SCAN": 1.55}, "longest_move_of_an_atom_Å": {"HSE06": 0.18, "DD-r²SCAN": 0.18, "HISS": 0.19, "r²SCAN": 0.17}, "part_of_each_relaxation_energy_from_ions_beyond_the_cell_eV": 0.21, "states": [{"charge": 2, "net_spin_μB": 0, "structure_in_HSE06": "One Pt lies between the sites, with 6 N at 2.23 to 2.70 Å and 6 Si at 2.79 to 2.88 Å. Only an atom's twelve nearest neighbours are counted, and others may be as near as the last.", "relaxation_energy_eV": {"HSE06": 0.99, "DD-r²SCAN": 1.03, "HISS": 1.11, "r²SCAN": 0.85}, "phonon_energy_meV": {"HSE06": 54, "DD-r²SCAN": 55, "HISS": 56, "r²SCAN": 52}, "Huang_Rhys_factor": {"HSE06": 16.0, "DD-r²SCAN": 17.0, "HISS": 18.0, "r²SCAN": 14.0}}, {"charge": 1, "net_spin_μB": 1, "structure_in_HSE06": "One Pt lies between the sites, with 6 N at 2.40 to 2.66 Å and 6 Si at 2.80 to 2.84 Å. Only an atom's twelve nearest neighbours are counted, and others may be as near as the last.", "relaxation_energy_eV": {"HSE06": 1.06, "DD-r²SCAN": 1.11, "HISS": 1.17, "r²SCAN": 0.96}, "phonon_energy_meV": {"HSE06": 48, "DD-r²SCAN": 49, "HISS": 50, "r²SCAN": 48}, "Huang_Rhys_factor": {"HSE06": 19.0, "DD-r²SCAN": 20.0, "HISS": 21.0, "r²SCAN": 17.0}}], "electron_capture": {"reaction": "Pt_i(+2) + e⁻ → Pt_i(+1)", "centre": "attractive", "energy_released_eV": {"HSE06": 4.84, "DD-r²SCAN": 5.67, "HISS": 5.31, "r²SCAN": 4.65}, "barrier_rests_on_an_extended_curve_in": "HSE06, DD-r²SCAN, HISS and r²SCAN", "barrier_on_the_curves_eV": {"HSE06": "over 2.5", "DD-r²SCAN": "over 2.5", "HISS": "over 2.5", "r²SCAN": "over 2.5"}, "Marcus's_barrier_eV": {"HSE06": "over 2.5", "DD-r²SCAN": "over 2.5", "HISS": "over 2.5", "r²SCAN": "over 2.5"}, "emitted_light_eV": {"HSE06": 3.78, "DD-r²SCAN": 4.56, "HISS": 4.14, "r²SCAN": 3.68}, "its_width_at_0_K_eV": {"HSE06": 0.64, "DD-r²SCAN": 0.66, "HISS": 0.67, "r²SCAN": 0.62}, "absorbed_light_that_frees_the_carrier_eV": {"DD-r²SCAN": 6.71, "HISS": 6.41}, "doubts_on_the_cross_section": "In HSE06 the capture releases over three times its relaxation energy, where one vibration gives far too little, and other routes usually take over. The coupling along the line is very weak, as it is where symmetry forbids it, so other vibrations, or a band just past the edge, may carry the capture. An attractive centre often captures much faster through its hydrogen-like states.", "direct_multiphonon_cross_section_at_300_K_cm²": {"HSE06": "under 1e-24", "DD-r²SCAN": "under 1e-24", "HISS": "under 1e-24", "r²SCAN": "under 1e-24"}, "in_HSE06": {"coupling_eV_per_u½Å": 0.0, "coupling_taken_at": "Pt_i(+1)", "Sommerfeld_factor_at_300_K": 29.0}}, "hole_capture": {"reaction": "Pt_i(+1) + h⁺ → Pt_i(+2)", "centre": "repulsive", "energy_released_eV": {"HSE06": 0.93, "DD-r²SCAN": 1.28, "HISS": 1.32, "r²SCAN": 0.34}, "barrier_on_the_curves_eV": {"HSE06": 0.0, "DD-r²SCAN": 0.02, "HISS": 0.01, "r²SCAN": 0.09}, "Marcus's_barrier_eV": {"HSE06": 0.0, "DD-r²SCAN": 0.01, "HISS": 0.01, "r²SCAN": 0.09}, "emitted_light_eV": {"DD-r²SCAN": 0.24, "HISS": 0.21}, "absorbed_light_that_frees_the_carrier_eV": {"HSE06": 1.99, "DD-r²SCAN": 2.39, "HISS": 2.49, "r²SCAN": 1.3}, "direct_multiphonon_cross_section_at_300_K_cm²": {"HSE06": 1.8e-20, "DD-r²SCAN": 1.4e-20, "HISS": 1.6e-20, "r²SCAN": 9.9e-22}, "its_range_among_the_hybrids_in_decades": 0.1, "in_HSE06": {"coupling_eV_per_u½Å": 0.0041, "coupling_taken_at": "Pt_i(+2)", "Sommerfeld_factor_at_300_K": 0.00019, "coefficient_at_300_K_cm³_per_s": 2.1e-13, "cross_section_cm²": {"150 K": 1.4e-21, "450 K": 5.2e-20}, "its_activation_energy_near_300_K_eV": 0.08}}, "agreement_between_methods": {"the_level_lies": {"in the gap's lower half": "HSE06, DD-r²SCAN, HISS and r²SCAN"}, "the_lower_barrier_on_the_curves_is": {"the hole's": "HSE06, DD-r²SCAN, HISS and r²SCAN"}, "the_electron's_capture_is": {"inverted": "HSE06, DD-r²SCAN, HISS and r²SCAN"}, "the_hole's_capture_is": {"not inverted": "HSE06 and r²SCAN", "inverted": "DD-r²SCAN and HISS"}, "range_of_λ_among_the_hybrids_as_percent_of_its_mean": 10}, "atoms_in_HSE06": {"orbital_that_takes_the_carrier": "By Löwdin's projections at x = 0.5 and one k-point, which can make like atoms differ, it has 53% on Pt1 (mostly d), 10% on N1 (mostly p), 10% on N2 (mostly p), 10% on N4 (mostly p) and 10% on N3 (mostly p), and 1% on the half of the atoms that is furthest from the defect.", "bonds_and_near_distances_that_change_most_Å_from_+2_to_+1": ["N3–Pt1 2.227 → 2.406", "N4–Pt1 2.227 → 2.404", "N1–Pt1 2.226 → 2.398", "N2–Pt1 2.226 → 2.397", "Si1–N3 1.838 → 1.780", "Si2–N4 1.838 → 1.780"], "columns": "atom | place at x = 0, in Å from the defect's middle | move to x = 1, in Å | moments at x = 0 and 1, in μB | Bader charges likewise", "nearest_atoms": ["Pt1 | 0.00 0.00 0.00 | 0.00 0.00 0.00 | 0.00 0.69 | 0.61 0.30", "N1 | -1.26 -1.70 -0.69 | -0.07 -0.16 -0.03 | 0.00 0.07 | -2.16 -2.28", "N2 | 1.26 1.70 0.69 | 0.07 0.16 0.03 | 0.00 0.07 | -2.16 -2.28", "N3 | -0.94 1.90 -0.69 | -0.06 0.17 -0.03 | 0.00 0.07 | -2.16 -2.28", "N4 | 0.94 -1.90 0.69 | 0.06 -0.17 0.03 | 0.00 0.07 | -2.16 -2.28", "Si1 | -0.18 2.62 -2.20 | -0.02 0.04 0.01 | 0.00 0.01 | 3.17 3.18", "Si2 | 0.18 -2.62 2.20 | 0.02 -0.04 -0.01 | 0.00 0.01 | 3.17 3.18"]}, "curves_in_HSE06": {"columns": "x | Q in u½Å | the cell's energy in eV above its own minimum, of Pt_i(+2) | of Pt_i(+1). Brackets mark a point that the curve leaves out, as one charge's electrons are changing their state there or before it, and a dash one that wasn't obtained.", "points": ["-1.45 | -2.39 | 2.630 | (5.879)", "-1.11 | -1.82 | 1.426 | 4.256", "-0.76 | -1.25 | 0.625 | 2.881", "-0.40 | -0.66 | 0.162 | 1.758", "0.00 | 0.00 | 0.000 | 0.858", "0.25 | 0.41 | 0.056 | 0.467", "0.50 | 0.82 | 0.215 | 0.201", "0.75 | 1.23 | 0.463 | 0.049", "1.00 | 1.65 | 0.786 | 0.000", "1.42 | 2.34 | 1.463 | 0.126", "1.93 | 3.17 | (2.393) | 0.577", "2.48 | 4.07 | (3.184) | 1.265", "3.35 | 5.52 | – | 2.949"]}, "host_crystal": {"primitive_cell_Å": ["0.0000 0.0000 -2.9061", "3.8027 -6.5865 0.0000", "-7.6055 0.0000 0.0000"], "supercell_matrix": [[0, 2, 1], [0, 1, -1], [-4, -1, 0]], "nearest_image_Å": 13.2, "means_over_directions_in_r²SCAN": {"optical_permittivity": 4.02, "static_permittivity": 7.75, "mean_longitudinal_optical_phonon_meV": 130}, "masses_of_one_band_and_valley_in_HSE06": {"electron": {"density_of_states": 0.71, "harmonic_mean": 0.47}, "hole": {"density_of_states": 1.0, "harmonic_mean": 0.96}}}, "notes_on_the_results": {"notes_with_values_in_HSE06_unless_they_name_another_method": ["In the search for starts Pt_i(+2) had another spin within 0.1 eV, so its spin is undecided.", "At the other charge's structure Pt_i(+2) has a lower electronic state than the one whose values are given: by 0.08 eV in HSE06 (net spin 2 μB), 0.29 eV in DD-r²SCAN (net spin 2 μB), 0.19 eV in HISS (net spin 2 μB) and 0.12 eV in r²SCAN (net spin 2 μB)."]}, "run_times": ["HSE06 relaxation and search for lower electronic states in our DFT code, 3 runs (169 atoms): 18 to 36 s each on one H100.", "HSE06 in our DFT code: both charges' relaxations, the points of both curves, and the searches for lower electronic states (169 atoms): 188 s on one H100.", "HSE06 relaxation of the perfect supercell, and band edges in the primitive cell, in our DFT code (168 atoms): 27 s on one H200.", "HSE06 electron–phonon couplings with the band edges in our DFT code (169 atoms): 110 s on one H100.", "DD-r²SCAN in our DFT code: both charges' relaxations, the points of both curves, and the searches for lower electronic states (169 atoms): 209 s on one H100.", "DD-r²SCAN relaxation of the perfect supercell, and band edges in the primitive cell, in our DFT code (168 atoms): 15 s on one H200.", "HISS in our DFT code: both charges' relaxations, the points of both curves, and the searches for lower electronic states (169 atoms): 235 s on one H100.", "HISS relaxation of the perfect supercell, and band edges in the primitive cell, in our DFT code (168 atoms): 37 s on one H200.", "r²SCAN in our DFT code: both charges' relaxations, the points of both curves, and the searches for lower electronic states (169 atoms): 1,161 s on 32 vCPUs (AMD EPYC 9755).", "r²SCAN relaxation of the perfect supercell, and band edges in the primitive cell, in our DFT code (168 atoms): 10 s on 32 vCPUs (AMD EPYC)."]}